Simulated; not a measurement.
{"formula": "BeO", "crystal": "BeO", "space_group": "P6_3mc", "property": "how much a point defect lowers the lattice thermal conductivity", "of": {"defect": "B on O's site", "site": "2b (0.3333, 0.6667, 0.3779)", "charge": -3, "unpaired_electrons": 0, "guest's_distance_from_that_site_in_r²SCAN_Å": 0.23, "masses_amu": {"B": 10.8, "O": 16.0}, "1e20_per_cm3_as_percent_of_the_atoms": 0.069}, "series": ["Defects on O's site in BeO, at a charge of −3, as scatterers of heat", "B on O's site in BeO, at each charge, as a scatterer of heat", "B on O's site in different crystals, at a charge of −3, as a scatterer of heat"], "method": {"programs": "VASP 6.6.1 for the forces, phono3py 4.13 for three-phonon scattering and the Boltzmann equation, FourPhonon 1.3 for four-phonon scattering, and our own scripts for the sum over the three lowest branches, isotope scattering (by Tamura's formula), relaxations, force constants and T-matrix", "steps": ["The defect's spin and starting structure were taken from a separate search of ours in VASP, among several structures.", "It was relaxed in r²SCAN in supercells of 72 and 192 sites, and from r²SCAN's structure in HSE06 and in PBEsol in 72, each at that method's own lattice constants, in a uniform background charge. Since one k-point can distort a defect in the small supercell, r²SCAN relaxed it there with 3 symmetric ones, and the force that one alone then leaves was taken out of the other two methods' relaxations. Its distances and stretching constants are given for the large supercell in r²SCAN, and for the small one in the other two.", "In each of those, force constants were calculated for the guest and its first neighbours, and for any far-moved or spin-bearing atoms and their neighbours, by moves of ±0.02 Å, with symmetry used for equivalent atoms. In r²SCAN's small supercell that was done for the nearest 22 atoms, out to about the second neighbours, and every method takes the outer ones' part from there. In r²SCAN's large supercell it was also done for 2 atoms at the ends of the bonds beyond those that the strain weakens most, and every method takes their part from there. HSE06 and PBEsol take the change from the small supercell to the large one from r²SCAN. Further out, to about 7 Å, the change in the force constants comes from the defect's strain and the pure crystal's third-order constants.", "Each phonon's rate of scattering is the T-matrix's, which holds to all orders for one defect in an endless crystal (after Mingo and others, 2010). It's averaged over the defect's orientations, multiplied by the concentration, and added to the phonon's other rates. A rate that is given for a frequency is a weighted mean over the phonons within about 12% of it, each scaled to it as the fourth power (or within about 20% and as the square, for the pure crystal's). So near a sharp resonance it can be far from the rate at that very frequency. Mass and bonds interfere, so their separate parts don't add up to the whole. A resonance here is a frequency at which one scattering channel's phase shift rises through an odd multiple of π/2, where that channel scatters as strongly as it can. It may be sharp or very broad, and is counted only if the shift goes on by at least 0.1π before it falls back. The shifts are found with the crystal's spectrum smoothed over about 0.2% of its highest frequency, so a resonance that needs a sharper feature of that spectrum, such as a flat band's edge, isn't counted. In 200 tests on coarser grids of frequencies and wavevectors, 96% gave the same result within 3%. In the others the lowest resonance moved by up to 60%, or was found on only one grid.", "The pure crystal was relaxed in each method, at 0 K and with no thermal expansion. HSE06's was relaxed in r²SCAN with the hybrid's change in the forces and stress added, as found in a supercell of 72 atoms.", "Its harmonic force constants come from moving each atom by ±0.02 Å, in r²SCAN in a supercell of 192 atoms. HSE06's and PBEsol's are those, plus the method's own difference from r²SCAN in 72 atoms. Each supercell has one k-point, away from Γ, and a cutoff of 420 eV. The dipoles' long-range part has VASP's Born charges in PBEsol, and the electronic permittivity in r²SCAN from our DFT code. It's multiplied by 0.97 in HSE06 and 0.87 in PBEsol, as fitted to their distant force constants.", "Its third- and fourth-order constants were fitted to the forces in small, randomly shaken supercells, in r²SCAN and in PBEsol. HSE06 has no fit of its own. It takes r²SCAN's, with the third order multiplied by 1.06, the ratio of the two methods' cubic forces in one shaken supercell.", "The conductivity is the lattice's alone, with three-phonon, four-phonon and natural isotope scattering, and is a mean over directions unless one is named. Relaxation times were summed over a mesh of 10,625 wavevectors, except in the three lowest branches, which our own script summed over 6,000 distinct ones that crowd towards Γ. There the three- and four-phonon rates are interpolated, with the three-phonon ones near Γ calculated on meshes two and four times as fine. For longer waves than were calculated, both are taken to fall as the square of the frequency. What the full solution of the Boltzmann equation adds to the relaxation times' result was taken from a mesh of 2,025 wavevectors, and the tunnelling between branches was added."], "known_error": "This method missed our pass mark against measurements at 300 K. For 11 impurities that give few free carriers, r²SCAN's added thermal resistivity is typically off by a factor of 1.6, either way, where the mark was 1.5. The worst three are off by 2.5 to 3, and the conductivity itself typically by 22%. Of 21 pairs of their samples that differ clearly, 15 are in the right order. A twelfth impurity gave no result. No oxide is in that check. It's much worse for dopants that give free carriers. For five in Si, 3C-SiC and GaN, the measured added resistivity is typically four times r²SCAN's, and can be far more, probably because the carriers' own scattering is left out. So these values aren't those of a crystal with that many free carriers. The change in the force constants is cut off beyond the nearest atoms, in every method alike. Against r²SCAN's own forces for a frozen sound wave, on ten dopants, that put the bonds' part of the scattering off by about 10% in the middle of the acoustic band, and by a typical factor of 1.5 (2.7 at worst) at the lowest frequencies tested, either way. Against published calculations of 12 defects, r²SCAN's added resistivity is within 40% for nine. For three shallow dopants it's about two to four times smaller than theirs, which we haven't explained."}, "results": {"r²SCAN": {"mean_conductivity_at_300_K_without_free_carriers_W_per_m_K": {"pure": 348, "1e17 per cm³": 347, "1e18 per cm³": 339, "1e19 per cm³": 279, "1e20 per cm³": 129, "1e21 per cm³": 41.6}, "defects_per_cm3_that_lower_it_by": {"a tenth": 4.3e+18, "half": 5e+19}, "with_1e20_defects_per_cm3": {"fall_at_300_K_percent": 63, "added_thermal_resistivity_at_300_K_m_K_per_kW": 4.9, "conductivity_at_300_K_with_part_of_the_scattering_W_per_m_K": {"the change of mass alone": 325, "the change of the bonds alone": 127}, "other_conductivities_W_per_m_K": {"across c, at 300 K": {"pure": 346, "with_defects": 129}, "along c, at 300 K": {"pure": 353, "with_defects": 129}, "at 200 K": {"pure": 692, "with_defects": 193}, "at 400 K": {"pure": 228, "with_defects": 104}, "at 600 K": {"pure": 131, "with_defects": 77.2}, "with boundaries that limit free paths to 20 nm, at 300 K": {"pure": 55.0, "with_defects": 35.2}, "with boundaries that limit free paths to 100 nm, at 300 K": {"pure": 155, "with_defects": 65.6}, "with boundaries that limit free paths to 1000 nm, at 300 K": {"pure": 291, "with_defects": 101}}, "below_which_half_of_the_heat_is_carried_by_relaxation_times_at_300_K": {"frequency_THz": {"pure": 11}, "free_path_nm": {"pure": 87}}, "mean_scattering_rates_of_phonons_at_300_K_per_ns": {"3 THz": {"by_the_defects": 1.7, "by_their_mass_alone": 0.015, "by_their_bonds_alone": 1.7, "in_the_pure_crystal": 11}, "4 THz": {"by_the_defects": 6.4, "by_their_mass_alone": 0.048, "by_their_bonds_alone": 6.9, "in_the_pure_crystal": 22}, "6 THz": {"by_the_defects": 120, "by_their_mass_alone": 0.24, "by_their_bonds_alone": 130, "in_the_pure_crystal": 56}, "8 THz": {"by_the_defects": 110, "by_their_mass_alone": 0.79, "by_their_bonds_alone": 120, "in_the_pure_crystal": 85}, "12 THz": {"by_the_defects": 230, "by_their_mass_alone": 6.8, "by_their_bonds_alone": 230, "in_the_pure_crystal": 73}, "16 THz": {"by_the_defects": 280, "by_their_mass_alone": 11, "by_their_bonds_alone": 280, "in_the_pure_crystal": 89}}}, "lowest_resonance": {"frequency_THz": 6.0}, "the_guest's_neighbours": [{"to": "2 Be", "distance_Å": 1.7, "stretching_constant_eV_per_Å2": 13.4}, {"to": "1 Be", "distance_Å": 1.74, "stretching_constant_eV_per_Å2": 11.8}, {"to": "1 Be", "distance_Å": 1.74, "stretching_constant_eV_per_Å2": 10.5}, {"to": "1 Be", "distance_Å": 1.78, "stretching_constant_eV_per_Å2": 7.8}, {"to": "1 Be", "distance_Å": 1.98, "stretching_constant_eV_per_Å2": 1.2}], "O's_neighbours_in_the_pure_crystal": [{"to": "3 Be", "distance_Å": 1.64, "stretching_constant_eV_per_Å2": 5.0}, {"to": "1 Be", "distance_Å": 1.65, "stretching_constant_eV_per_Å2": 4.6}], "principal_stiffnesses_against_moving_that_atom_alone_eV_per_Å2": {"B": [27.6, 34.9, 35.3], "O in the pure crystal": [20.6, 20.6, 20.6]}}, "HSE06": {"mean_conductivity_at_300_K_without_free_carriers_W_per_m_K": {"pure": 377, "1e17 per cm³": 376, "1e18 per cm³": 367, "1e19 per cm³": 302, "1e20 per cm³": 140, "1e21 per cm³": 45.9}, "defects_per_cm3_that_lower_it_by": {"a tenth": 4.3e+18, "half": 5e+19}, "with_1e20_defects_per_cm3": {"fall_at_300_K_percent": 63, "added_thermal_resistivity_at_300_K_m_K_per_kW": 4.5, "conductivity_at_300_K_with_part_of_the_scattering_W_per_m_K": {"the change of mass alone": 352, "the change of the bonds alone": 138}, "other_conductivities_W_per_m_K": {"across c, at 300 K": {"pure": 374, "with_defects": 140}, "along c, at 300 K": {"pure": 385, "with_defects": 140}, "at 200 K": {"pure": 749, "with_defects": 212}, "at 400 K": {"pure": 249, "with_defects": 113}, "at 600 K": {"pure": 146, "with_defects": 84.1}, "with boundaries that limit free paths to 20 nm, at 300 K": {"pure": 56.8, "with_defects": 36.5}, "with boundaries that limit free paths to 100 nm, at 300 K": {"pure": 162, "with_defects": 68.6}, "with boundaries that limit free paths to 1000 nm, at 300 K": {"pure": 312, "with_defects": 108}}, "below_which_half_of_the_heat_is_carried_by_relaxation_times_at_300_K": {"frequency_THz": {"pure": 11}, "free_path_nm": {"pure": 92}}, "mean_scattering_rates_of_phonons_at_300_K_per_ns": {"3 THz": {"by_the_defects": 1.6, "by_their_mass_alone": 0.015, "by_their_bonds_alone": 1.7, "in_the_pure_crystal": 12}, "4 THz": {"by_the_defects": 5.6, "by_their_mass_alone": 0.047, "by_their_bonds_alone": 6.1, "in_the_pure_crystal": 22}, "6 THz": {"by_the_defects": 49, "by_their_mass_alone": 0.23, "by_their_bonds_alone": 57, "in_the_pure_crystal": 51}, "8 THz": {"by_the_defects": 140, "by_their_mass_alone": 0.77, "by_their_bonds_alone": 150, "in_the_pure_crystal": 75}, "12 THz": {"by_the_defects": 220, "by_their_mass_alone": 6.7, "by_their_bonds_alone": 220, "in_the_pure_crystal": 73}, "16 THz": {"by_the_defects": 270, "by_their_mass_alone": 11, "by_their_bonds_alone": 270, "in_the_pure_crystal": 85}}}, "lowest_resonance": {"frequency_THz": 7.1}, "the_guest's_neighbours": [{"to": "2 Be", "distance_Å": 1.68, "stretching_constant_eV_per_Å2": 14.4}, {"to": "2 Be", "distance_Å": 1.74, "stretching_constant_eV_per_Å2": 11.0}, {"to": "1 Be", "distance_Å": 1.77, "stretching_constant_eV_per_Å2": 7.9}, {"to": "1 Be", "distance_Å": 1.97, "stretching_constant_eV_per_Å2": 1.3}], "O's_neighbours_in_the_pure_crystal": [{"to": "3 Be", "distance_Å": 1.64, "stretching_constant_eV_per_Å2": 5.5}, {"to": "1 Be", "distance_Å": 1.65, "stretching_constant_eV_per_Å2": 5.1}], "principal_stiffnesses_against_moving_that_atom_alone_eV_per_Å2": {"B": [27.6, 35.4, 35.4], "O in the pure crystal": [21.4, 21.4, 21.4]}}, "PBEsol": {"mean_conductivity_at_300_K_without_free_carriers_W_per_m_K": {"pure": 366, "1e17 per cm³": 366, "1e18 per cm³": 357, "1e19 per cm³": 296, "1e20 per cm³": 139, "1e21 per cm³": 45.7}, "defects_per_cm3_that_lower_it_by": {"a tenth": 4.4e+18, "half": 5.2e+19}, "with_1e20_defects_per_cm3": {"fall_at_300_K_percent": 62, "added_thermal_resistivity_at_300_K_m_K_per_kW": 4.5, "conductivity_at_300_K_with_part_of_the_scattering_W_per_m_K": {"the change of mass alone": 343, "the change of the bonds alone": 136}, "other_conductivities_W_per_m_K": {"across c, at 300 K": {"pure": 362, "with_defects": 138}, "along c, at 300 K": {"pure": 376, "with_defects": 140}, "at 200 K": {"pure": 738, "with_defects": 211}, "at 400 K": {"pure": 241, "with_defects": 111}, "at 600 K": {"pure": 140, "with_defects": 82.0}, "with boundaries that limit free paths to 20 nm, at 300 K": {"pure": 55.7, "with_defects": 35.6}, "with boundaries that limit free paths to 100 nm, at 300 K": {"pure": 158, "with_defects": 66.7}, "with boundaries that limit free paths to 1000 nm, at 300 K": {"pure": 301, "with_defects": 105}}, "below_which_half_of_the_heat_is_carried_by_relaxation_times_at_300_K": {"frequency_THz": {"pure": 10}, "free_path_nm": {"pure": 91}}, "mean_scattering_rates_of_phonons_at_300_K_per_ns": {"3 THz": {"by_the_defects": 2.0, "by_their_mass_alone": 0.017, "by_their_bonds_alone": 2.1, "in_the_pure_crystal": 12}, "4 THz": {"by_the_defects": 6.9, "by_their_mass_alone": 0.053, "by_their_bonds_alone": 7.5, "in_the_pure_crystal": 22}, "6 THz": {"by_the_defects": 52, "by_their_mass_alone": 0.27, "by_their_bonds_alone": 61, "in_the_pure_crystal": 49}, "8 THz": {"by_the_defects": 180, "by_their_mass_alone": 0.89, "by_their_bonds_alone": 190, "in_the_pure_crystal": 70}, "12 THz": {"by_the_defects": 210, "by_their_mass_alone": 7.5, "by_their_bonds_alone": 220, "in_the_pure_crystal": 74}, "16 THz": {"by_the_defects": 270, "by_their_mass_alone": 11, "by_their_bonds_alone": 270, "in_the_pure_crystal": 94}}}, "lowest_resonance": {"frequency_THz": 7.7}, "the_guest's_neighbours": [{"to": "2 Be", "distance_Å": 1.69, "stretching_constant_eV_per_Å2": 13.9}, {"to": "2 Be", "distance_Å": 1.75, "stretching_constant_eV_per_Å2": 10.6}, {"to": "1 Be", "distance_Å": 1.78, "stretching_constant_eV_per_Å2": 7.5}, {"to": "1 Be", "distance_Å": 1.99, "stretching_constant_eV_per_Å2": 1.1}], "O's_neighbours_in_the_pure_crystal": [{"to": "3 Be", "distance_Å": 1.65, "stretching_constant_eV_per_Å2": 5.6}, {"to": "1 Be", "distance_Å": 1.65, "stretching_constant_eV_per_Å2": 5.1}], "principal_stiffnesses_against_moving_that_atom_alone_eV_per_Å2": {"B": [25.5, 33.1, 33.2], "O in the pure crystal": [20.1, 20.1, 20.2]}}}, "agreement": "At 300 K, 1e20 of these defects per cm³ lower the mean conductivity by 63% in r²SCAN, 63% in HSE06 and 62% in PBEsol. So the methods agree closely on the added resistivity, whose largest value is 1.09 times the smallest. Beside that of the O that it replaces, the guest's mean stiffness is 58% higher in r²SCAN, 53% higher in HSE06 and 52% higher in PBEsol. In every method the change of the bonds alone scatters more than that of mass. The lowest resonance is at 6.0 THz in r²SCAN, 7.1 THz in HSE06 and 7.7 THz in PBEsol.", "structure": {"host": {"cell_in_Å": {"r²SCAN": {"a": 2.693, "c": 4.374}, "HSE06": {"a": 2.684, "c": 4.36}, "PBEsol": {"a": 2.694, "c": 4.376}}, "sites_in_r²SCAN": [["Be", "2b", 0.3333, 0.6667, 0.0001], ["O", "2b", 0.3333, 0.6667, 0.3779]], "starting_structure": "a measured one from the Crystallography Open Database"}, "the_guest's_place_in_r²SCAN_as_fractions_of_the_cell": [0.294, 0.587, 0.407], "nearby_atoms_in_r²SCAN_in_Å_from_the_guest_with_x_along_a_and_y_in_the_plane_of_a_and_b": [["B", 0.0, 0.0, 0.0], ["Be", 1.54, -0.56, 0.42], ["Be", -1.54, -0.56, 0.42], ["Be", 0.0, 0.14, -1.73], ["Be", 0.0, 1.7, 0.38], ["Be", 0.0, 0.15, 1.77], ["Be", 0.0, -1.94, 0.35], ["O", 1.5, -2.2, -0.17], ["O", -1.5, -2.2, -0.17], ["O", 1.49, -0.62, 2.15], ["O", -1.49, -0.62, 2.15], ["O", 0.0, 1.82, 2.11], ["O", 1.4, -0.62, -2.41], ["O", 2.84, 0.19, -0.14], ["O", -2.84, 0.19, -0.14], ["O", -1.4, -0.62, -2.41], ["O", -1.37, 2.57, -0.14], ["O", 1.37, 2.57, -0.14]]}, "notes": {"on all the methods": ["These values are for this defect alone, spread at random, with no clusters or precipitates. The higher concentrations may be far more than the crystal can dissolve.", "A charged defect comes with free carriers or with other defects that balance its charge, and their own scattering is left out, as is any heat that carriers conduct. For a shallow dopant, the free carriers can scatter more than the dopant does.", "The charge's pull on the ions is included only within the supercell. In 16 tests in r²SCAN, carrying it on to 11 Å by Coulomb's law typically raised the added resistivity by about 10% (from −4 to +21%), so it's probably a little low here, unless other charges screen that pull. The rates at the lowest frequencies typically rose by half, and at most nearly threefold, while some others fell. In 56 more tests it moved the lowest resonance by over 10% in about a tenth, and at most by a factor of two.", "Spin–orbit coupling is left out.", "In r²SCAN, the added resistivity at 1e20 per cm³ changes by 1.2% without the finest mesh of wavevectors, by relaxation times, and by 6.2% if the second neighbours' own force constants come from the strain alone.", "The pure crystal's own force constants and scattering rates were calculated once beforehand, in 112 core-hours, which the runs below leave out.", "VASP prints its BRMIX warning once in a charged cell's first, rough run, since that starts from neutral atoms' density. That one is harmless."]}, "run_times": ["r²SCAN relaxation in VASP (72 atoms): 468 s on 32 vCPUs (AMD EPYC).", "r²SCAN relaxation in VASP, 2 runs (72 to 192 atoms): 31 to 1,665 s each on 16 vCPUs (AMD EPYC).", "r²SCAN force constants in VASP, 8 runs (72 to 192 atoms): 981 to 1,940 s each on 16 vCPUs (AMD EPYC, Intel Xeon).", "the change in the force constants, and the supercell's stability, 5 runs: 2 to 4 s each on 4 vCPUs (AMD EPYC).", "the T-matrix, and the Boltzmann equation in phono3py, 3 runs: 232 to 435 s each on 16 vCPUs (AMD EPYC, Intel Xeon).", "the scattering's phase shifts, for any resonances, 3 runs: 74 to 109 s each on 16 vCPUs (AMD EPYC, Intel Xeon).", "HSE06 relaxation in VASP (72 atoms): 362 s on 16 vCPUs (AMD EPYC).", "HSE06 force constants in VASP, 2 runs (72 atoms): 1,959 to 2,662 s each on 16 vCPUs (AMD EPYC, Intel Xeon).", "PBEsol relaxation in VASP (72 atoms): 126 s on 16 vCPUs (AMD EPYC).", "PBEsol force constants in VASP (72 atoms): 788 s on 16 vCPUs (AMD EPYC)."]}